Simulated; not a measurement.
{"formula": "UO2Br2·3H2O", "space_group": "P2_1/c", "property": "refractive index and optical absorption", "method": {"name": "r²SCAN with spin–orbit coupling, by independent particles, with the shift that would give HSE06's gap without the coupling, and without excitons, local fields or phonons", "program": "dft", "known_error": "In our tests it missed 15 measured gaps of compounds of Tl, Pb or Bi by 0.4 eV on average, mostly too low, and eight refractive indices were 4% too high."}, "notes": ["Each transition is smeared by 0.1 eV, which limits how well an onset is placed.", "The onsets rest on HSE06's gap, which is too narrow in such crystals, and leave out excitons, which lower a real edge and so take back much of that error, or reverse it. In our two tests, that gap lay 0.3 and 0.4 eV above the measured edge of absorption.", "The remaining notes are on the crystal's structure and ground state.", "Where empty 5f levels set the gap, that in r²SCAN+rVV10 can be far narrower than a hybrid functional's, and we haven't tested it against measurement.", "With spin–orbit coupling a gap in r²SCAN+rVV10 is usually too narrow, so it needn't be nearer the real one than the gap without."], "caution": "Some of these results are doubtful; see the notes after them.", "values": {"refractive_index_at_long_wavelengths": 1.76, "electronic_permittivity": 3.09, "refractive_index_at_589_nm": 1.82, "refractive_index_at_589_nm_by_polarisation": {"at 6° from a": 1.8, "along b": 1.81, "nearly perpendicular to the ab plane": 1.85}, "birefringence_at_long_wavelengths": 0.024, "birefringence_at_589_nm": 0.055, "abbe_number": 13, "onset_of_direct_absorption_at_1_per_μm_eV": 3.09, "onset_above_band_gap_eV": 0.02, "onset_of_direct_absorption_at_10_per_μm_eV": 3.14, "direct_absorption_at_589_nm_per_μm": 0, "efficiency_of_an_ideal_solar_cell_0.5_μm_thick_by_direct_absorption_percent": 3.6}, "structure": {"cell": {"a": 9.506, "b": 6.407, "c": 12.786, "beta": 91.19}, "sites": [["U", "4e", 0.244, 0.087, 0.4197], ["O", "4e", 0.0912, 0.2355, 0.4421], ["O", "4e", 0.1423, 0.7635, 0.9166], ["O", "4e", 0.2038, 0.5589, 0.0949], ["O", "4e", 0.3626, 0.2173, 0.0535], ["O", "4e", 0.4005, 0.5599, 0.9038], ["H", "4e", 0.0466, 0.7001, 0.3948], ["H", "4e", 0.2039, 0.6343, 0.383], ["H", "4e", 0.1642, 0.6964, 0.1072], ["H", "4e", 0.2523, 0.516, 0.1596], ["H", "4e", 0.3126, 0.1403, 0.1077], ["H", "4e", 0.4535, 0.2365, 0.5822], ["Br", "4e", 0.1369, 0.0185, 0.2071], ["Br", "4e", 0.3731, 0.0703, 0.8102]], "relaxed_in": "r²SCAN+rVV10", "starting_structure": "a calculated one from the Materials Project"}, "ground_state": {"method": "r²SCAN+rVV10", "program": "dft", "energy_above_hull_meV_per_atom": 0, "magnetic_order": "none"}, "notes_on_the_results": {"notes": ["Every transition is moved up by 1.35 eV, which without the coupling would make the least direct gap 3.37 eV, as in HSE06. The coupling narrows r²SCAN's least direct gap by 0.28 eV, to 1.74 eV, which the shift makes 3.09 eV. It narrows r²SCAN's band gap by 0.29 eV, and the same change turns the 3.36 eV in HSE06 into 3.07 eV.", "Up to 10 eV, the mean ε₂, smoothed by 0.1 eV, has peaks of 1.4 at 3.7 eV, 0.81 at 6.5 eV and 4.4 at 9.1 eV.", "Sunlight (AM1.5G) offers 1.5 mA/cm² above the band gap of 3.07 eV, of which a film 500 nm thick on a mirror, with no reflection at its front, absorbs 1.4. With only the radiative loss of a perfect absorber with that gap, a film's efficiency would be 3.6%.", "Without the coupling, by the same functional and shift, absorption would reach 1 per μm at 3.37 eV, which is 0.01 eV above its band gap of 3.36 eV; the index at 589 nm would be 1.81; the Abbe number would be 15.7; a film's efficiency would be 1.9%.", "With an empty 5f shell, the real absorption can begin far under HSE06's gap. UO₃'s begins about 1 eV under it (Wei et al., Chem. Sci. 16, 6744, 2025), and uranyl salts absorb from 2.5 eV (Skrodzki et al., Sci. Rep. 8, 11629, 2018), though our HSE06 gives UO₂F₂ a gap of 5.0 eV. r²SCAN misplaces the f levels of uranium, so the transitions from or to them are unreliable.", "A uranyl group also absorbs light from about 2.5 eV (Skrodzki et al., 2018, Sci. Rep. 8, 11629), by an excitation within the group, which a band gap leaves out."]}, "run_times": {"this_property": ["r²SCAN single point, 2 runs (56 atoms): 10 s (12 k-points) and 11 s (48 k-points) on 16 vCPUs.", "r²SCAN single point with band energies, 2 runs (56 atoms, 12 k-points): 28 s (bands at 44 k-points) and 48 s (bands at 46 k-points) on 16 vCPUs (Intel Xeon).", "HSE06 single point with band energies (56 atoms, 18 k-points, bands at 9 k-points): 12 min on 32 vCPUs (Intel Xeon).", "r²SCAN+SOC single point with band energies (56 atoms, 12 k-points, with a search for the band edges over many further k-points): 28 s on 16 vCPUs (AMD EPYC).", "r²SCAN+SOC single point with independent-particle optics (56 atoms, 30 k-points, 240-point k-mesh for the optics, 428 empty bands): 2.4 h on 32 vCPUs (AMD EPYC).", "r²SCAN single point with independent-particle optics, 2 runs (56 atoms, 342 bands): 30 s (24 k-points, 12-point k-mesh for the optics, k·p interpolation between the k-points) and 2.5 min (30 k-points, 240-point k-mesh for the optics) on 16 vCPUs (AMD EPYC).", "Together these used 86 vCPU-hours."]}}